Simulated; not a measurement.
{"material": "I-4 Ti₃Ge(110) on Fm-3m Ca(111)", "family": "joints between two conductors", "design": {"substrate": "Ca", "film": "Ti3Ge", "fit": 1}, "method": "One abrupt interface between two stoichiometric slabs in vacuum, at 0 K, with the film strained to the substrate. Indices are on the axes of each space group's standard setting. Each crystal was relaxed beforehand in r²SCAN+rVV10 in VASP. The learned potential PET-MAD ranked its faces and endings, and with D3 chose the arrangement, and but for magnetic metals and some other magnets set the film's thinning and inner displacements and each slab's far face, which DFT holds as they are. r²SCAN+rVV10 in our DFT code (PAW, 480 eV, dipole correction) relaxed up to 6 Å on each side of the interface, and the same atoms of each slab alone, for up to three pairs of endings. The values are those of the pair with the highest work of separation less the cost of its two cuts, which is the potential's less what the bare slabs gain in DFT.", "check_against_measurements": {"summary": "The works were compared with published values for 30 pairs. The 6 pairs of solid elements, whose values rest on estimated surface energies, were 0.27 J/m² off (root mean square), but the 24 of a metal on a carbide, nitride or boride, mostly measured as liquid drops and then raised by 28% (the median by which the solid metals' calculated surface energies exceed their liquids' measured surface tensions), were 1.3 J/m² too high on average, and their differences hardly beat predicting none (1.15 against 1.26 J/m²). The work functions of 41 faces, nearly all of elements, were 0.31 eV off, and 0.11 eV too low on average. Works between other compounds, and the distance, are unchecked. About a fifth of the library was added after this comparison: most of its magnets, ordered alloys and semimetals, every crystal of over 24 atoms, and those with Pr, Nd or a noble gas.", "properties": {"work of separation": {"bar": "missed, with an error in a change of 1.18 J/m², against a bar of 0.45 and 1.44 for predicting no change", "least_change_taken_as_resolved": "1.45 J/m²"}, "contact potential": {"bar": "missed, with an error in a change of 0.41 eV, against a bar of 0.30 and 0.82 for predicting no change", "least_change_taken_as_resolved": "0.45 eV"}}}, "warnings": ["Nothing tests how far the two crystals would react in time, or whether this interface could be grown. Other faces, endings or oxygen contents can give very different values."], "substrate": {"formula": "Ca", "space_group": "Fm-3m", "lattice_lengths_A": [5.555, 5.555, 5.555], "face": "(111)", "cells_in_the_ending": 1, "outer_planes_before_relaxing": "Ca, Ca at 3.2 Å", "bare_work_function_eV": 3.12}, "film": {"formula": "Ti3Ge", "space_group": "I-4", "lattice_lengths_A": [10.184, 10.184, 5.129], "face": "(110)", "cells_in_the_ending": 1, "outer_planes_before_relaxing": "Ti₂, TiGe at 0.5 Å, Ge at 1.1 Å, Ti at 1.5 Å", "on_the_relaxed_bare_face": "each element's outermost atom lies at a depth of 0.0 Å for Ti and 0.1 Å for Ge", "note": "The lattice lengths are the unstrained crystal's, and the bare levels the strained film's.", "bare_work_function_eV": 3.71}, "fit": "4 cells of Ti₃Ge(110) on 11 of Ca(111), with [001] along [2-31], in 147.0 Å² and 172 atoms; the film is strained by +2.8% and −3.2% in the plane and +0.3% along its normal", "values": {"work_of_separation_J_per_m2": 1.73, "shortest_distance_across_A": 2.96, "contact_potential_eV": 0.59}, "standard_errors": {}, "definitions": {"work_of_separation_J_per_m2": "The energy to part the interface into two relaxed slabs, with the film still strained.", "shortest_distance_across_A": "The shortest distance between an atom of the substrate and one of the film.", "contact_potential_eV": "The film's work function less the substrate's, on the bare faces that join."}, "search": ["the learned potential PET-MAD, with D3's dispersion, relaxed 32 placings, and has a work of separation of 1.94 J/m² for this one", "Ti₃Ge ends, before relaxing and in one cell of its face, in Ti₂, TiGe at 0.5 Å, Ge at 1.1 Å, Ti at 1.5 Å"], "other_endings": [], "bonding": "shortest distance across 2.96 Å (Ge–Ca, the film's atom first); contacts within 1.17 times their covalent radii and 0.7 Å of both atoms' shortest: Ge–Ca 8.8 per nm² at 2.96–3.45 Å, Ti–Ca 22.5 per nm² at 3.14–3.87 Å", "structure": {"cell_A": [[-1.964, 10.205, 0.0], [-13.748, -3.402, 0.0], [0.0, 0.0, 38.4]], "symbols": "Ca Ca Ca Ca Ca Ca Ca Ca Ca Ca Ca Ca Ca Ca Ca Ca Ca Ca Ca Ca Ca Ca Ca Ca Ca Ca Ca Ca Ca Ca Ca Ca Ca Ca Ca Ca Ca Ca Ca Ca Ca Ca Ca Ca Ti Ti Ge Ti Ge Ti Ti Ti Ti Ti Ti Ge Ti Ge Ti Ti Ti Ti Ge Ti Ge Ti Ti Ti Ti Ti Ti Ge Ti Ge Ti Ti Ti Ti Ge Ti Ge Ti Ti Ti Ti Ti Ti Ge Ti Ge Ti Ti Ti Ti Ge Ti Ge Ti Ti Ti Ti Ti Ti Ge Ti Ge Ti Ti Ti Ti Ge Ti Ge Ti Ti Ti Ti Ti Ti Ge Ti Ge Ti Ti Ti Ti Ge Ti Ge Ti Ti Ti Ti Ti Ti Ge Ti Ge Ti Ti Ti Ti Ge Ti Ge Ti Ti Ti Ti Ti Ti Ge Ti Ge Ti Ti Ti Ti Ge Ti Ge Ti Ti Ti Ti Ti Ti Ge Ti Ge Ti Ti", "substrate_atoms": 44, "positions_from_the_learned_potential_A": [[-13.75, 3.41, 6.92], [-9.82, 1.14, 10.06], [-11.82, 2.26, 13.25], [-11.62, -0.06, 16.53], [-13.75, -3.39, 6.92], [-11.78, 4.54, 10.06], [-13.73, 5.62, 13.38], [-13.76, 3.1, 16.91], [-9.82, 3.41, 6.92], [-5.89, 1.14, 10.06], [-7.81, 2.28, 13.16], [-7.63, 0.39, 16.48], [-11.78, 6.82, 6.92], [-7.85, 4.54, 10.06], [-9.79, 5.68, 13.19], [-9.74, 3.33, 16.19], [-11.78, 0.01, 6.92], [-9.82, 7.94, 10.06], [-9.76, -1.09, 13.27], [-11.64, 6.82, 16.38], [-5.89, 3.41, 6.92], [-1.96, 1.14, 10.06], [-3.96, 2.23, 13.2], [-3.88, -0.21, 16.51], [-7.86, 6.82, 6.92], [-3.93, 4.54, 10.06], [-5.89, 5.68, 13.32], [-5.6, 3.45, 16.61], [-7.86, 0.01, 6.92], [-5.89, 7.94, 10.06], [-5.87, -1.18, 13.32], [-7.91, 6.72, 16.91], [-1.97, 3.41, 6.92], [-11.78, -2.27, 10.06], [-13.62, -1.19, 13.19], [-13.6, -3.26, 16.76], [-3.93, 6.82, 6.92], [-13.75, 1.14, 10.06], [-1.95, 5.63, 13.19], [-1.88, 3.15, 16.1], [-3.93, 0.01, 6.92], [-1.96, 7.94, 10.06], [-3.88, 9.12, 13.27], [-3.72, 6.8, 16.34], [-0.37, 0.51, 31.48], [-11.87, -1.02, 31.42], [-12.76, 1.4, 31.32], [-2.99, 1.31, 30.92], [-4.1, 9.05, 30.71], [-0.67, 2.9, 30.14], [-11.63, 0.4, 29.04], [-12.56, -2.25, 29.01], [-1.44, 0.48, 28.64], [-3.33, 2.48, 28.52], [-14.12, -0.38, 27.41], [-12.35, 1.71, 26.96], [-11.49, -0.79, 26.41], [-3.55, 9.05, 26.43], [-2.59, 1.3, 26.01], [-13.65, -2.68, 25.88], [-0.83, 3.18, 24.48], [-12.29, 1.5, 24.34], [-12.32, -1.22, 23.94], [-4.48, 9.05, 23.91], [-2.59, 1.5, 23.4], [-0.19, 0.4, 22.96], [-11.09, -2.13, 21.8], [-12.99, 0.3, 21.75], [-1.89, 3.03, 21.35], [-2.77, 0.01, 21.25], [-13.63, -2.92, 20.22], [-11.78, -0.89, 19.63], [-11.92, 1.72, 19.36], [-2.05, 1.39, 18.85], [-3.87, 8.96, 18.93], [-14.06, -0.09, 18.93], [-8.72, 6.46, 31.48], [-6.47, 8.33, 31.42], [-5.4, 0.55, 31.32], [-11.34, 7.26, 30.92], [-10.48, 4.8, 30.71], [-7.05, -1.35, 30.14], [-4.26, -0.45, 29.04], [-7.16, 7.11, 29.01], [-9.79, 6.44, 28.64], [-9.72, -1.77, 28.52], [-6.76, -1.23, 27.41], [-4.99, 0.86, 26.96], [-6.09, 8.56, 26.41], [-9.93, 4.8, 26.43], [-10.94, 7.25, 26.01], [-8.25, 6.68, 25.88], [-7.21, -1.07, 24.48], [-4.92, 0.65, 24.34], [-6.92, 8.14, 23.94], [-10.86, 4.8, 23.91], [-10.94, 7.45, 23.41], [-8.53, 6.34, 22.96], [-5.71, 7.23, 21.78], [-5.59, -0.53, 21.72], [-8.26, -1.23, 21.41], [-11.13, 5.9, 21.32], [-8.19, 6.38, 20.23], [-6.28, 8.48, 19.54], [-4.59, 0.9, 19.33], [-10.38, 7.29, 19.05], [-10.33, 4.69, 18.95], [-6.67, -1.06, 19.1], [-1.35, 5.61, 31.48], [-12.85, 4.08, 31.42], [-13.74, 6.5, 31.32], [-3.97, 6.41, 30.92], [-3.12, 3.95, 30.71], [-1.65, 8.01, 30.14], [-12.61, 5.5, 29.04], [-13.54, 2.85, 29.01], [-2.42, 5.59, 28.64], [-4.32, 7.58, 28.52], [-15.11, 4.72, 27.41], [-13.33, 6.82, 26.96], [-12.48, 4.31, 26.41], [-2.57, 3.95, 26.43], [-3.57, 6.4, 26.01], [-14.63, 2.42, 25.88], [-1.81, 8.29, 24.48], [-13.27, 6.6, 24.34], [-13.3, 3.89, 23.94], [-3.5, 3.95, 23.91], [-3.58, 6.6, 23.41], [-1.17, 5.49, 22.96], [-12.07, 2.96, 21.82], [-13.97, 5.42, 21.77], [-2.88, 8.16, 21.43], [-3.78, 5.05, 21.32], [-14.57, 2.15, 20.25], [-12.71, 4.22, 19.66], [-12.92, 6.82, 19.34], [-3.01, 6.48, 19.13], [-3.01, 3.88, 18.95], [-15.05, 4.95, 19.14], [-7.73, 1.36, 31.48], [-5.49, 3.23, 31.42], [-6.38, 5.65, 31.32], [-10.35, 2.16, 30.92], [-9.5, -0.3, 30.71], [-8.04, 3.75, 30.14], [-5.24, 4.65, 29.04], [-6.18, 2.0, 29.01], [-8.81, 1.33, 28.64], [-10.7, 3.33, 28.52], [-7.74, 3.87, 27.41], [-5.97, 5.96, 26.96], [-5.11, 3.46, 26.41], [-8.95, -0.3, 26.43], [-9.95, 2.15, 26.01], [-7.26, 1.57, 25.88], [-8.19, 4.03, 24.48], [-5.9, 5.75, 24.34], [-5.93, 3.04, 23.94], [-9.88, -0.3, 23.91], [-9.94, 2.34, 23.4], [-7.54, 1.24, 22.95], [-4.72, 2.12, 21.82], [-6.61, 4.56, 21.76], [-9.25, 3.86, 21.37], [-10.14, 0.8, 21.3], [-7.25, 1.28, 20.2], [-5.39, 3.39, 19.68], [-5.52, 5.97, 19.28], [-9.42, 2.15, 18.94], [-9.37, -0.48, 18.97], [-7.7, 4.08, 18.97]], "relaxed_positions_A": [[-13.75, 3.41, 6.92], [-9.82, 1.14, 10.06], [-11.81, 2.25, 13.22], [-11.65, -0.01, 16.5], [-13.75, -3.39, 6.92], [-11.78, 4.54, 10.06], [-13.71, 5.61, 13.41], [-13.71, 3.15, 16.89], [-9.82, 3.41, 6.92], [-5.89, 1.14, 10.06], [-7.81, 2.3, 13.16], [-7.7, 0.48, 16.5], [-11.78, 6.82, 6.92], [-7.85, 4.54, 10.06], [-9.79, 5.7, 13.16], [-9.82, 3.4, 16.19], [-11.78, 0.01, 6.92], [-9.82, 7.94, 10.06], [-9.76, -1.08, 13.25], [-11.58, 6.95, 16.39], [-5.89, 3.41, 6.92], [-1.96, 1.14, 10.06], [-3.96, 2.22, 13.19], [-3.86, -0.17, 16.47], [-7.86, 6.82, 6.92], [-3.93, 4.54, 10.06], [-5.88, 5.69, 13.36], [-5.62, 3.43, 16.63], [-7.86, 0.01, 6.92], [-5.89, 7.94, 10.06], [-5.89, -1.18, 13.32], [-7.92, 6.8, 16.9], [-1.97, 3.41, 6.92], [-11.78, -2.27, 10.06], [-13.65, -1.2, 13.19], [-13.63, -3.18, 16.77], [-3.93, 6.82, 6.92], [-13.75, 1.14, 10.06], [-1.94, 5.64, 13.17], [-1.93, 3.2, 16.1], [-3.93, 0.01, 6.92], [-1.96, 7.94, 10.06], [-3.88, 9.11, 13.28], [-3.71, 6.8, 16.44], [-0.38, 0.52, 31.49], [-11.88, -1.02, 31.42], [-12.78, 1.41, 31.33], [-3.0, 1.32, 30.93], [-4.11, 9.06, 30.72], [-0.68, 2.91, 30.15], [-11.64, 0.4, 29.05], [-12.58, -2.25, 29.02], [-1.46, 0.49, 28.65], [-3.35, 2.48, 28.53], [-14.14, -0.37, 27.42], [-12.37, 1.72, 26.97], [-11.51, -0.79, 26.42], [-3.57, 9.06, 26.44], [-2.6, 1.3, 26.02], [-13.66, -2.67, 25.89], [-0.84, 3.19, 24.49], [-12.3, 1.51, 24.35], [-12.33, -1.21, 23.95], [-4.5, 9.05, 23.92], [-2.6, 1.51, 23.4], [-0.19, 0.4, 22.97], [-11.12, -2.12, 21.77], [-13.02, 0.3, 21.72], [-1.91, 3.04, 21.37], [-2.81, 0.0, 21.29], [-13.63, -2.91, 20.19], [-11.85, -0.93, 19.55], [-11.92, 1.72, 19.37], [-2.06, 1.44, 18.86], [-3.92, 9.01, 19.02], [-14.1, -0.0, 18.9], [-8.73, 6.47, 31.49], [-6.48, 8.34, 31.42], [-5.41, 0.55, 31.33], [-11.35, 7.27, 30.93], [-10.5, 4.8, 30.72], [-7.07, -1.34, 30.15], [-4.28, -0.45, 29.05], [-7.18, 7.11, 29.02], [-9.8, 6.44, 28.65], [-9.73, -1.77, 28.53], [-6.77, -1.23, 27.42], [-5.0, 0.87, 26.97], [-6.11, 8.57, 26.42], [-9.95, 4.8, 26.44], [-10.95, 7.25, 26.02], [-8.26, 6.68, 25.89], [-7.22, -1.06, 24.49], [-4.94, 0.65, 24.35], [-6.93, 8.14, 23.95], [-10.88, 4.8, 23.92], [-10.96, 7.45, 23.41], [-8.53, 6.34, 22.96], [-5.7, 7.23, 21.75], [-5.64, -0.54, 21.7], [-8.3, -1.21, 21.44], [-11.2, 5.87, 21.35], [-8.2, 6.39, 20.22], [-6.36, 8.44, 19.48], [-4.59, 0.89, 19.33], [-10.42, 7.31, 19.12], [-10.37, 4.7, 19.03], [-6.74, -1.02, 19.09], [-1.37, 5.62, 31.49], [-12.86, 4.09, 31.42], [-13.76, 6.51, 31.33], [-3.99, 6.42, 30.93], [-3.13, 3.95, 30.72], [-1.67, 8.01, 30.15], [-12.62, 5.51, 29.05], [-13.56, 2.86, 29.02], [-2.44, 5.59, 28.65], [-4.33, 7.59, 28.53], [-15.12, 4.73, 27.42], [-13.35, 6.82, 26.97], [-12.49, 4.31, 26.42], [-2.58, 3.95, 26.44], [-3.59, 6.4, 26.02], [-14.64, 2.43, 25.89], [-1.82, 8.29, 24.49], [-13.28, 6.61, 24.35], [-13.31, 3.89, 23.95], [-3.51, 3.95, 23.92], [-3.59, 6.6, 23.42], [-1.16, 5.48, 22.98], [-12.08, 2.96, 21.83], [-14.01, 5.43, 21.76], [-2.89, 8.22, 21.51], [-3.88, 4.99, 21.37], [-14.59, 2.16, 20.25], [-12.78, 4.19, 19.66], [-12.95, 6.79, 19.32], [-3.11, 6.53, 19.33], [-3.05, 3.92, 19.03], [-15.12, 4.94, 19.11], [-7.75, 1.37, 31.49], [-5.5, 3.23, 31.42], [-6.39, 5.66, 31.33], [-10.37, 2.17, 30.93], [-9.51, -0.3, 30.72], [-8.05, 3.76, 30.15], [-5.26, 4.65, 29.05], [-6.19, 2.01, 29.02], [-8.82, 1.34, 28.65], [-10.71, 3.33, 28.53], [-7.76, 3.88, 27.42], [-5.98, 5.97, 26.97], [-5.12, 3.46, 26.42], [-8.97, -0.3, 26.44], [-9.97, 2.15, 26.02], [-7.28, 1.58, 25.89], [-8.21, 4.04, 24.49], [-5.92, 5.76, 24.35], [-5.95, 3.04, 23.95], [-9.9, -0.3, 23.92], [-9.96, 2.35, 23.41], [-7.54, 1.24, 22.96], [-4.74, 2.12, 21.8], [-6.66, 4.57, 21.76], [-9.27, 3.88, 21.4], [-10.17, 0.81, 21.31], [-7.25, 1.28, 20.15], [-5.47, 3.35, 19.67], [-5.59, 5.94, 19.26], [-9.43, 2.17, 18.93], [-9.41, -0.46, 19.01], [-7.77, 4.14, 18.92]], "largest_force_eV_per_A": 0.04}, "run_times": ["structure search with the learned potential PET-MAD and D3 (172 atoms): 215 s on 16 vCPUs (AMD EPYC).", "r²SCAN+rVV10 relaxation of a slab in our DFT code, 2 runs (128 to 172 atoms): 336 to 2,357 s each on 16 vCPUs (AMD EPYC, Intel Xeon).", "r²SCAN+rVV10 single point of a slab in our DFT code (172 atoms): 315 s on 60 vCPUs (AMD EPYC).", "r²SCAN+rVV10 relaxation of a slab in our DFT code (44 atoms): 92 s on 16 vCPUs (AMD EPYC).", "r²SCAN+rVV10 single point of a slab in our DFT code (44 atoms): 110 s on 16 vCPUs (AMD EPYC).", "r²SCAN+rVV10 single point of a slab in our DFT code (128 atoms): 173 s on 16 vCPUs (AMD EPYC)."]}